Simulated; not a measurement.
{"formula": "Ba4Zr3TiO12", "space_group": "P4/mmm", "property": "core-level shift in X-ray photoemission", "of": {"line": "Ba 3d", "reference": "barium, in space group 229"}, "method": {"name": "r²SCAN without spin–orbit coupling, with a core electron taken out of one atom in a supercell of 80 atoms, and the valence electrons relaxed (ΔSCF). Our own script subtracts the reference crystal's result", "program": "VASP 6.6.1, with our DFT code and pydefect 0.10.1 for a charged supercell's images", "known_error": "In our tests on 16 lines of oxides with a gap, 11 shifts were 0.4 to 1.5 eV above the measured ones, by 1.1 on average, and the others, which were Ti's and those of the narrow-gap Bi₂O₂Se, were up to 0.8 below them."}, "notes": ["The hole leaves the supercell charged. The screening part includes a correction of +0.33 eV for its periodic images, with the electrons' permittivity of 4.8 that our DFT code gives in r²SCAN.", "Counted from the valence band's top, as the known error's measurements of such crystals are too, a shift tells as much of that top as of the atom's charge. Counted from the Fermi level, as most spectra are, the line would lie higher by up to that top's real distance from the conduction band. The top is r²SCAN's, whose error differs between kinds of state, so a small shift between two crystals with unlike tops may be the functional's.", "The sites of Ba are numbered as the structure lists them, and a value without a site is the mean over its atoms.", "A positive shift is a higher binding energy than the reference's. The initial-state part is from the level's depth in the ground state, and the screening part is positive where the hole is screened less well than in the reference. Satellites, vibrations and surfaces are left out.", "The level's depth is from the crystal's own cell, and the screening part from two runs of the supercell with the same settings, with the hole and without. There the hole's atom is a species of its own, and the others may have softer PAW files.", "The reference was calculated at its measured structure.", "The remaining notes are on the crystal's structure and ground state.", "The gap in r²SCAN is typically 20 to 30% too narrow, by our tests."], "values": {"binding_energy_from_the_valence_band_top_eV": 777.91, "binding_energy_shift_eV": -2.59, "initial_state_part_eV": -4.38, "screening_part_eV": 1.79, "binding_energy_from_the_valence_band_top_by_site_eV": {"Ba1": 778.1, "Ba2": 777.72}, "binding_energy_shift_by_site_eV": {"Ba1": -2.4, "Ba2": -2.78}, "initial_state_part_by_site_eV": {"Ba1": -4.19, "Ba2": -4.56}, "screening_part_by_site_eV": {"Ba1": 1.79, "Ba2": 1.78}, "counted_from": "the valence band's top", "reference_counted_from": "the Fermi level"}, "structure": {"cell": {"a": 4.165, "c": 16.566}, "sites": [["Ba", "2g", 0, 0, 0.1278], ["Ba", "2g", 0, 0, 0.3831], ["Zr", "1c", 0.5, 0.5, 0], ["Zr", "2h", 0.5, 0.5, 0.2546], ["Ti", "1d", 0.5, 0.5, 0.5], ["O", "2e", 0, 0.5, 0.5], ["O", "2f", 0, 0.5, 0], ["O", "2h", 0.5, 0.5, 0.1276], ["O", "2h", 0.5, 0.5, 0.3836], ["O", "4i", 0, 0.5, 0.2544]], "relaxed_in": "r²SCAN", "starting_structure": "a calculated one from the Materials Project"}, "ground_state": {"method": "r²SCAN", "program": "our DFT code", "energy_above_hull_meV_per_atom": 12, "magnetic_order": "none"}, "run_times": {"this_property": ["Our DFT code, r²SCAN DFPT permittivity and Born charges with their ground state (20 atoms, 64 k-points, further k-points of its own for the field's response): 25 s on 16 vCPUs (AMD EPYC).", "pydefect, image-charge correction: 1 s on 4 vCPUs (Intel Xeon).", "Its runs, timed or not, include those on its reference."]}}